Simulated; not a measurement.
{"formula": "TlCe2Se6", "space_group": "Immm", "property": "magnetic ground state among collinear orders", "method": {"name": "r²SCAN+rVV10", "program": "dft", "known_error": "On compounds of Ce, Yb and the actinides in our tests, it told rightly whether a magnet has a net moment or is an antiferromagnet in 29 of 41, and gave moments to 30 of 43 that have no magnetic order. Its competing phases and elements may have used any of our builds. Put on one zero, their energies agreed within 0.13 meV per atom in nine of ten, but about one magnetic run in fifty ended in another state."}, "notes": ["The moments are spins alone, and a site's is that within a sphere whose radius is about 0.4 of its atom's shortest bond.", "A label such as Se1 counts that element's sites, in the structure's order.", "The values with spin–orbit coupling rest on a further run, with no atom moved and the spins started along c. All the others leave it out.", "The polarisation is averaged over about 0.1 eV.", "r²SCAN leaves the 4f electron of trivalent Ce at the Fermi level, which can make an insulator a metal. A partly filled 4f shell has several states in r²SCAN, and a calculation can end in one that is up to 0.1 eV per atom above the lowest.", "r²SCAN+rVV10 can give a metal moments that are too large, or that the real one lacks, and can choose the wrong order.", "The moment on Ce is the spin alone, without the orbital moment, which opposes the spin and is usually larger."], "caution": "Some of these results are doubtful; see the notes after them.", "values": {"magnetic_order": "ferromagnetic", "kind_of_order_is_decided_in_this_method": false, "net_moment_μB_per_formula_unit": 1.0, "magnetisation_T": 0.046, "site_moments_μB": {"Ce": 0.57, "Se1": -0.04}, "spin_polarisation_at_fermi_level_percent": 100, "whole_band_gap_of_the_insulating_spin_eV": 1.12, "with_spin_orbit": {"sizes_of_spin_moments_μB": {"Ce": 0.56}, "net_spin_moment_μB_per_formula_unit": 0.97}, "without_it_on_the_same_k_points": {"sizes_of_spin_moments_μB": {"Ce": 0.57}, "net_spin_moment_μB_per_formula_unit": 1.0}, "list_of_orders": [{"order": "spins opposed in none of the Ce–Ce pairs at 4.22 Å, half at 4.54 Å, all at 5.73 Å and none at 7.73 Å", "energy_meV_per_magnetic_atom": -12.2}, {"order": "spins opposed in none of the Ce–Ce pairs at 4.22 Å, half at 4.54 Å, all at 5.73 Å and all at 7.73 Å", "energy_meV_per_magnetic_atom": -12.1}, {"order": "spins opposed in none of the Ce–Ce pairs at 4.22 Å, all at 4.54 Å, none at 5.73 Å and none at 7.73 Å", "energy_meV_per_magnetic_atom": -6.7}, {"order": "spins opposed in none of the Ce–Ce pairs at 4.22 Å, all at 4.54 Å, none at 5.73 Å and all at 7.73 Å", "energy_meV_per_magnetic_atom": -6.4}, {"order": "parallel spins", "energy_meV_per_magnetic_atom": 0}]}, "structure": {"cell": {"a": 4.186, "b": 5.72, "c": 21.262}, "sites": [["Tl", "2a", 0, 0, 0], ["Ce", "4j", 0.5, 0, 0.317], ["Se", "4i", 0, 0, 0.2207], ["Se", "8l", 0, 0.206, 0.4022]], "relaxed_in": "r²SCAN+rVV10", "starting_structure": "a calculated one, made by putting other elements into a structure from the Materials Project or the Crystallography Open Database and relaxing it with the learned potential PET-OMat"}, "ground_state": {"method": "r²SCAN+rVV10", "program": "dft", "energy_above_hull_meV_per_atom": 0}, "notes_on_the_results": {"notes": ["By their coarse meshes of k-points, the list's energies can be several meV off.", "The magnetic order is undecided, since the lowest states are too close to rank with confidence. One of them has opposed spins and no net moment, and the values are for another. The pairs that Se bridges at over 140° are Ce–Se–Ce at 5.72 Å (149°).", "No state is clearly lower than this one, of those found from 11 collinear starts. The list's distances and energies, per Ce, are from rougher runs with fewer k-points, on the structure relaxed from parallel spins. With the two compared states relaxed and with the full k-points, the best other state lies 0.1 meV per Ce lower. That is so slight that parallel spins are shown by convention. The list leaves out further states, from −0.3 up.", "It is a half-metal, with its gap in the minority spin."]}}